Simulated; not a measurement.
{"formula": "PuAuAs2", "space_group": "P4/nmm", "property": "electric field gradients and quadrupole couplings", "method": {"name": "r²SCAN", "program": "dft", "known_error": "These runs use the DFT code's usual PAW data, as the ground state did."}, "notes": ["The gradients are for atoms at rest. Vzz is the tensor's principal value of largest size. A coupling is the size of eQVzz/h, for the isotope's tabulated quadrupole moment Q (Stone, IAEA, INDC(NDS)-0833, 2021). A site's number counts its element's sites in the structure's order.", "Spin–orbit coupling is left out, which can move the gradients at and beside Pu and Au. In our tests it moved some heavy elements' by next to nothing, and Bi's in Bi₂Se₃ by over half.", "The gradients are those of the magnetic state, whose order, uneven filling of the orbitals or slight distortion can give a site a gradient or an asymmetry that the structure's symmetry forbids. Where it makes a site's atoms differ, the largest is given. An NQR line leaves out the hyperfine field of that order, which would split it.", "The remaining notes are on the crystal's structure and ground state.", "A partly filled 5f shell has several states in r²SCAN, and a calculation can end in one that is up to 0.1 eV per atom above the lowest, with another gap and another ranking of the magnetic orders. In our tests, r²SCAN's volumes for metals with moments on plutonium ran from 6% too small to 10% too large.", "The ground state's moments on plutonium are the spins alone, without the orbital moments that spin–orbit coupling brings. The real moments on plutonium, and their order, may be quite different, and in many such metals they vanish.", "DFT can miss strong correlation in the 5f bands of plutonium, so the real states at the Fermi level may be quite different.", "r²SCAN can give a metal moments that are too large, or that the real one lacks, and can choose the wrong order."], "caution": "Some of these results are doubtful; see the notes after them.", "structure": {"origin_choice": 2, "cell": {"a": 4.077, "c": 9.896}, "sites": [["Pu", "2c", 0.25, 0.25, 0.2704], ["Au", "2a", 0.75, 0.25, 0], ["As", "2b", 0.75, 0.25, 0.5], ["As", "2c", 0.25, 0.25, 0.8084]], "relaxed_in": "r²SCAN", "starting_structure": "a guess, made by putting other elements into another crystal's structure, and relaxing or resizing it with learned potentials"}, "values": {"sites": {"Pu": {"Vzz_1e21_V_per_m2": null}, "Au": {"Vzz_1e21_V_per_m2": 1.89, "asymmetry": 0.0, "Vzz_axis": "along c", "isotope": "197Au", "quadrupole_coupling_size_MHz": 25.0, "highest_NQR_line_MHz": 12.5}, "As1": {"Vzz_1e21_V_per_m2": -28.8, "asymmetry": 0.0, "isotope": "75As", "quadrupole_coupling_size_MHz": 216, "highest_NQR_line_MHz": 108}, "As2": {"Vzz_1e21_V_per_m2": 21.7, "asymmetry": 0.0, "isotope": "75As", "quadrupole_coupling_size_MHz": 163, "highest_NQR_line_MHz": 81.7}}}, "ground_state": {"method": "r²SCAN", "program": "dft", "energy_above_hull_meV_per_atom": 0, "magnetic_order": "antiferromagnetic"}, "notes_on_the_results": {"notes": ["In 10²¹ V/m², Vzz comes out as +7.07 (asymmetry 0.00) at Pu. That isn't given as a value, since the f shell may be partly filled, and this calculation can't be relied on for which of its orbitals are filled.", "By Löwdin's projections in the DFT code, Au's d orbitals hold 9.66 electrons, and dxy + dx²−y² − (dxz + dyz)/2 − dz² is +0.04, with z along the axis of Vzz. These counts move charge from anions to cations, so they compare only between sites with like neighbours, and to about 0.03 electron. A positive imbalance makes Vzz more positive, but uneven p orbitals, which aren't counted, often outweigh it.", "The gradient at Au is less sure than the known error says. Those of linear gold(I) were 11 to 38% too small, and those of square-planar gold(III) up to 1.9 mm/s off, most of all where the measured one is near zero.", "At As1 and As2, a coarser mesh of k-points may change the gradient by up to a quarter, or by 0.04 × 10²¹ V/m² where it is small."]}, "run_times": {"this_property": ["r²SCAN single point with electric field gradients (16 atoms, 576 k-points, spin-polarised): 2.5 min on 16 vCPUs (Intel Xeon).", "r²SCAN single point with electric field gradients on a coarser k-mesh as a check (16 atoms, 288 k-points, spin-polarised): 7.8 min on 4 vCPUs (Intel Xeon).", "r²SCAN single point (16 atoms, 288 k-points, spin-polarised): 90 s on 16 vCPUs (Intel Xeon).", "Together these used 95 vCPU-minutes."]}}